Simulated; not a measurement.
{"material": "amorphous SiO₂ on monolayer WSe₂", "family": "amorphous insulators on monolayer channels", "design": {"channel": "WSe2", "host": "Si", "guest": null, "share": 0.3, "nitrogen": 0}, "what": "one periodic stack of amorphous SiO₂ and monolayer WSe₂, with two interfaces", "formula": "W12H8O96Se24Si46", "method": "A stack is periodic, with one perfect trigonal prismatic sheet of 12 formula units between the two faces of a film of the insulator. The film was melted and quenched alone by the learned potential PET-MAD, with every mass set to 25 u, and four hydrogens on each face, which extra anions balance (two H₂O in an oxide). Restraints kept it within 21 Å, the anions apart, and each hydrogen on an anion near its face. That potential, with D3's dispersion, laid the sheet on the film and set the stack's height. Then r²SCAN+rVV10 relaxed its atoms for up to about eight steps at Γ, and r²SCAN at one other k-point lined up the sheet and the film's middle by the potentials at their atoms. The insulator's edges are medians over 6 cells of the glass alone, which PET-MAD quenched and r²SCAN relaxed. They are from PBE0 with 1/ε∞ of exact exchange, in one snapshot of PET-MAD's zero-point and 300 K vibrations. The sheet is cut from the 2H crystal, as r²SCAN+rVV10 relaxes that. Its edges are the free sheet's in HSE06, each moved as spin–orbit coupling moves r²SCAN's. The code is our DFT code, but for the crystal, the spin–orbit shifts and the glass's ε∞, which are VASP's.", "check_against_measurements": {"summary": "This method failed its check, against 20 barriers for holes by photoemission on MoS₂ and WS₂ of one or more layers. A change of insulator was 1.31 eV off (root mean square), where 0.5 was allowed and predicting no change gives 1.28. The values were 1.0 eV off, and the worst, one each of TiO₂ and ZnO, 2.5 eV. Three changes of channel on silica were 0.95 eV off, against 0.57. Six conduction edges by internal photoemission were from 0.4 eV too low to 1.4 eV too high. These figures are from before hydrogen was tethered to the anions in the melt. The channel's gap, which the barrier for electrons subtracts, is unchecked, as are the density, the permittivity and the bonds.", "properties": {}}, "caveats": ["The barriers rest on the dipoles of the film's faces, which the potential and the assumed amount of hydrogen set, and the standard errors leave that out. The potential feels no long-range field, and nothing keeps a film unpolarised. So a stack's barriers are for the film's middle, between faces whose own can differ by 2 eV. An insulator that is grown on a sheet may meet it quite differently, and its screening of the sheet's gap isn't included.", "A stack has a gap if r²SCAN gives it over 0.3 eV at its one k-point. The others are averaged in, and the mean is unsound if they are the majority.", "By our own rule, a cell is partly crystallised if its cations' strongest Bragg peak is over half a perfect crystal's. Glassy ones have 0.15 to 0.4 of it, and some lie between.", "The hybrid's gaps of these glasses can miss those of real films by about 2 eV either way. Silica's is 9.9 eV against a measured 8.9 (Afanas'ev and Stesmans, 2000).", "The quick quench leaves defects in some films, such as molecules of water, or silicon with under four anions."], "against_photoemission": "In this design's estimate for four sheets, against channels of more than one layer, the insulator's conduction edge over the channel's valence edge is 0.70 eV below one group's measured value.", "this_stack": {"electron_barrier_ev": 2.319, "hole_barrier_ev": 5.748, "r2scan_gap_at_one_k_point_ev": 2.301}, "mean_of_all_stacks": {"electron_barrier_ev": 2.394, "hole_barrier_ev": 5.673, "percent_with_a_gap": 93.75}, "partly_crystallised": false, "strongest_bragg_peak_of_the_cations": 0.189, "closest_pair_across_without_hydrogen": {"atoms": "Se–O", "angstrom": 3.02}, "hydrogens_on_no_anion": 0, "quench_ps": 14.1, "structure_from_learned_potential": {"lattice_angstrom": [[11.424, 0.0, 0.0], [-5.712, 9.894, 0.0], [0.0, 0.0, 28.479]], "sites_fractional": [["W", 0.1964, 0.6786, 0.0651], ["Se", 0.8634, 0.3438, 0.0061], ["Se", 0.8637, 0.3432, 0.1219], ["W", 0.3618, 0.0098, 0.0645], ["Se", 0.0297, 0.6773, 0.0063], ["Se", 0.0292, 0.677, 0.123], ["W", 0.1954, 0.1766, 0.0647], ["Se", 0.8621, 0.8428, 0.0062], ["Se", 0.8625, 0.8433, 0.1234], ["W", 0.3635, 0.5106, 0.0654], ["Se", 0.0289, 0.1759, 0.0063], ["Se", 0.0289, 0.1768, 0.1231], ["W", 0.5286, 0.8435, 0.0651], ["Se", 0.198, 0.5124, 0.0075], ["Se", 0.1954, 0.5102, 0.1234], ["W", 0.5281, 0.3426, 0.0646], ["Se", 0.1952, 0.0102, 0.0061], ["Se", 0.1956, 0.0102, 0.1232], ["W", 0.696, 0.6773, 0.065], ["Se", 0.3621, 0.3441, 0.0066], ["Se", 0.3622, 0.3428, 0.1234], ["W", 0.8625, 0.0094, 0.0647], ["Se", 0.5292, 0.6771, 0.007], ["Se", 0.5297, 0.6774, 0.1237], ["W", 0.6953, 0.1768, 0.0641], ["Se", 0.3629, 0.8437, 0.0063], ["Se", 0.3625, 0.8445, 0.1236], ["W", 0.8635, 0.5108, 0.0646], ["Se", 0.5285, 0.1765, 0.0058], ["Se", 0.5285, 0.1762, 0.1225], ["W", 0.0291, 0.8437, 0.0647], ["Se", 0.6961, 0.51, 0.0069], ["Se", 0.6953, 0.5092, 0.1227], ["W", 0.03, 0.3432, 0.0645], ["Se", 0.6954, 0.0093, 0.0063], ["Se", 0.6962, 0.0116, 0.1225], ["O", 0.226, 0.7224, 0.3358], ["O", 0.6054, 0.064, 0.8423], ["O", 0.9089, 0.4413, 0.7139], ["O", 0.7451, 0.8409, 0.5114], ["Si", 0.4905, 0.1666, 0.6198], ["O", 0.0086, 0.5434, 0.786], ["Si", 0.8135, 0.2815, 0.4787], ["O", 0.6147, 0.4996, 0.4336], ["O", 0.1052, 0.3634, 0.9074], ["O", 0.8292, 0.8079, 0.7737], ["O", 0.4829, 0.4962, 0.5109], ["O", 0.9149, 0.6345, 0.3142], ["O", 0.634, 0.7653, 0.7169], ["Si", 0.0411, 0.5885, 0.7299], ["Si", 0.3953, 0.1195, 0.3757], ["Si", 0.2546, 0.7505, 0.2795], ["Si", 0.2058, 0.4045, 0.8629], ["O", 0.5096, 0.2697, 0.3893], ["Si", 0.1471, 0.8012, 0.5232], ["O", 0.4405, 0.4, 0.6814], ["Si", 0.7184, 0.8333, 0.5674], ["O", 0.2528, 0.5155, 0.3608], ["O", 0.1171, 0.0843, 0.5857], ["O", 0.5698, 0.4861, 0.3402], ["O", 0.5838, 0.5295, 0.2471], ["O", 0.5664, 0.4188, 0.8341], ["Si", 0.478, 0.5673, 0.5594], ["O", 0.6402, 0.9762, 0.7591], ["O", 0.3704, 0.5838, 0.6669], ["O", 0.2985, 0.1191, 0.3337], ["O", 0.7184, 0.316, 0.2112], ["O", 0.3993, 0.6516, 0.5536], ["Si", 0.9711, 0.7111, 0.2646], ["Si", 0.8491, 0.9131, 0.8154], ["Si", 0.008, 0.5834, 0.5884], ["Si", 0.9743, 0.971, 0.2971], ["O", 0.5964, 0.9228, 0.3217], ["O", 0.1588, 0.6129, 0.4246], ["O", 0.1062, 0.3623, 0.4299], ["Si", 0.0011, 0.987, 0.6227], ["O", 0.0099, 0.6704, 0.5424], ["O", 0.479, 0.2898, 0.755], ["O", 0.8136, 0.7089, 0.6863], ["O", 0.1791, 0.6113, 0.7077], ["Si", 0.6443, 0.0221, 0.6157], ["Si", 0.609, 0.4126, 0.7805], ["O", 0.3478, 0.3417, 0.2877], ["Si", 0.2527, 0.6304, 0.5431], ["Si", 0.8741, 0.4877, 0.3364], ["O", 0.2452, 0.1128, 0.5039], ["O", 0.858, 0.9012, 0.5964], ["O", 0.657, 0.5542, 0.7535], ["O", 0.9648, 0.6336, 0.6343], ["O", 0.3808, 0.9044, 0.2758], ["O", 0.2002, 0.9179, 0.5626], ["O", 0.864, 0.1694, 0.4855], ["O", 0.8841, 0.0833, 0.398], ["O", 0.8061, 0.3701, 0.2973], ["O", 0.9378, 0.0645, 0.7949], ["Si", 0.6714, 0.8759, 0.2858], ["Si", 0.1636, 0.5891, 0.3684], ["O", 0.6185, 0.1204, 0.2742], ["Si", 0.6162, 0.4285, 0.3851], ["O", 0.8112, 0.8371, 0.4246], ["Si", 0.3992, 0.2563, 0.7058], ["O", 0.3631, 0.434, 0.4265], ["Si", 0.236, 0.2122, 0.3171], ["O", 0.6608, 0.9448, 0.445], ["Si", 0.2306, 0.3922, 0.3953], ["O", 0.7353, 0.2074, 0.4285], ["O", 0.6716, 0.9854, 0.6681], ["O", 0.884, 0.2682, 0.788], ["O", 0.8681, 0.6182, 0.2229], ["O", 0.7674, 0.1677, 0.5988], ["Si", 0.4964, 0.4893, 0.8626], ["O", 0.4534, 0.8083, 0.8199], ["Si", 0.9986, 0.2223, 0.7847], ["Si", 0.8743, 0.3976, 0.7698], ["O", 0.1926, 0.2612, 0.3638], ["Si", 0.0943, 0.4792, 0.4587], ["O", 0.0589, 0.2557, 0.7325], ["O", 0.1206, 0.7355, 0.254], ["O", 0.1595, 0.6013, 0.5901], ["Si", 0.1865, 0.0149, 0.4582], ["O", 0.7283, 0.3745, 0.7846], ["O", 0.1012, 0.1187, 0.2857], ["Si", 0.3954, 0.6483, 0.8144], ["O", 0.5725, 0.5452, 0.9126], ["O", 0.3568, 0.5992, 0.7606], ["O", 0.2931, 0.6494, 0.2532], ["O", 0.4707, 0.0414, 0.3558], ["O", 0.2649, 0.562, 0.8478], ["O", 0.379, 0.1652, 0.5848], ["O", 0.6346, 0.2983, 0.6057], ["O", 0.7105, 0.8994, 0.8355], ["O", 0.5893, 0.7563, 0.2529], ["Si", 0.5981, 0.8862, 0.7117], ["O", 0.5522, 0.3038, 0.2799], ["Si", 0.6032, 0.9402, 0.8145], ["O", 0.3054, 0.0462, 0.4211], ["O", 0.3374, 0.3874, 0.8736], ["Si", 0.7849, 0.0957, 0.4363], ["Si", 0.2368, 0.0739, 0.5592], ["O", 0.9769, 0.8559, 0.2657], ["Si", 0.1194, 0.2063, 0.6911], ["O", 0.9381, 0.4318, 0.4698], ["Si", 0.3499, 0.4412, 0.6494], ["O", 0.0317, 0.7222, 0.7187], ["O", 0.627, 0.6733, 0.5794], ["O", 0.9707, 0.9373, 0.3518], ["O", 0.7201, 0.2769, 0.5216], ["O", 0.1767, 0.5048, 0.5069], ["Si", 0.9626, 0.7392, 0.6712], ["O", 0.6345, 0.9084, 0.58], ["O", 0.9958, 0.0797, 0.6647], ["O", 0.264, 0.7617, 0.517], ["O", 0.4351, 0.8121, 0.7055], ["O", 0.9204, 0.8836, 0.8597], ["Si", 0.7318, 0.7072, 0.7329], ["O", 0.9001, 0.4266, 0.5829], ["O", 0.0083, 0.488, 0.3529], ["Si", 0.5, 0.5267, 0.4555], ["Si", 0.756, 0.2938, 0.5778], ["O", 0.1208, 0.8585, 0.475], ["Si", 0.6896, 0.8234, 0.4584], ["O", 0.5506, 0.6856, 0.4486], ["O", 0.8308, 0.9677, 0.2857], ["O", 0.3962, 0.4472, 0.596], ["O", 0.5105, 0.6129, 0.8304], ["O", 0.0436, 0.8866, 0.6479], ["O", 0.1193, 0.3055, 0.8211], ["Si", 0.936, 0.974, 0.4029], ["O", 0.7687, 0.4586, 0.3781], ["Si", 0.3347, 0.6508, 0.7101], ["O", 0.0696, 0.0347, 0.4346], ["Si", 0.5108, 0.9996, 0.3075], ["O", 0.1924, 0.3281, 0.6538], ["O", 0.4488, 0.1731, 0.6735], ["O", 0.2349, 0.1737, 0.7114], ["Si", 0.5125, 0.4196, 0.2885], ["Si", 0.675, 0.2797, 0.2656], ["O", 0.5078, 0.0338, 0.6144], ["H", 0.7746, 0.5963, 0.2275], ["H", 0.5829, 0.6163, 0.2483], ["H", 0.7865, 0.41, 0.2071], ["H", 0.388, 0.6751, 0.2526], ["H", 0.6627, 0.6212, 0.9105], ["H", 0.9873, 0.8596, 0.8517], ["H", 0.6631, 0.1525, 0.8293], ["H", 0.1395, 0.4193, 0.9351]]}, "structure_after_r2scan": {"lattice_angstrom": [[11.424, 0.0, 0.0], [-5.712, 9.894, 0.0], [0.0, 0.0, 28.479]], "sites_fractional": [["W", 0.2163, 0.6736, 0.0678], ["Se", 0.8826, 0.3388, 0.0088], ["Se", 0.8845, 0.339, 0.1257], ["W", 0.3822, 0.0052, 0.0675], ["Se", 0.0496, 0.6728, 0.009], ["Se", 0.0496, 0.6724, 0.1263], ["W", 0.2159, 0.1726, 0.0677], ["Se", 0.8826, 0.8395, 0.009], ["Se", 0.8823, 0.839, 0.1266], ["W", 0.384, 0.5057, 0.0678], ["Se", 0.049, 0.1714, 0.0089], ["Se", 0.0495, 0.1726, 0.1265], ["W", 0.5489, 0.8391, 0.0682], ["Se", 0.2176, 0.5072, 0.0099], ["Se", 0.2163, 0.5057, 0.1262], ["W", 0.5479, 0.3378, 0.0672], ["Se", 0.2153, 0.0056, 0.0091], ["Se", 0.2158, 0.0055, 0.1263], ["W", 0.7157, 0.6733, 0.0676], ["Se", 0.3818, 0.3386, 0.0088], ["Se", 0.3829, 0.3387, 0.1265], ["W", 0.8827, 0.0058, 0.0679], ["Se", 0.5493, 0.674, 0.0094], ["Se", 0.5494, 0.6723, 0.1267], ["W", 0.7157, 0.1726, 0.0677], ["Se", 0.3831, 0.8391, 0.0091], ["Se", 0.3822, 0.8395, 0.1268], ["W", 0.8834, 0.5059, 0.0675], ["Se", 0.549, 0.1717, 0.0087], ["Se", 0.5477, 0.1712, 0.1259], ["W", 0.0488, 0.8387, 0.0678], ["Se", 0.7163, 0.5059, 0.0091], ["Se", 0.7145, 0.5052, 0.1252], ["W", 0.0495, 0.3384, 0.0674], ["Se", 0.7156, 0.0054, 0.0094], ["Se", 0.7161, 0.0065, 0.1267], ["O", 0.2257, 0.7257, 0.3365], ["O", 0.591, 0.061, 0.8397], ["O", 0.9027, 0.443, 0.713], ["O", 0.7406, 0.8396, 0.511], ["Si", 0.4821, 0.1649, 0.6182], ["O", 0.0023, 0.5439, 0.7853], ["Si", 0.8096, 0.2829, 0.4786], ["O", 0.6106, 0.5005, 0.4338], ["O", 0.0961, 0.3692, 0.9071], ["O", 0.8202, 0.8054, 0.7743], ["O", 0.4795, 0.4989, 0.5106], ["O", 0.9107, 0.6359, 0.3137], ["O", 0.6288, 0.7654, 0.7155], ["Si", 0.0367, 0.5885, 0.7294], ["Si", 0.3939, 0.1212, 0.3746], ["Si", 0.2542, 0.7519, 0.2798], ["Si", 0.1958, 0.4047, 0.863], ["O", 0.5051, 0.272, 0.3891], ["Si", 0.1408, 0.8, 0.5218], ["O", 0.4335, 0.3981, 0.6802], ["Si", 0.7129, 0.8338, 0.5668], ["O", 0.2483, 0.5158, 0.3609], ["O", 0.1107, 0.0848, 0.5853], ["O", 0.5649, 0.4904, 0.341], ["O", 0.5816, 0.5369, 0.2478], ["O", 0.5539, 0.415, 0.8328], ["Si", 0.4728, 0.568, 0.5592], ["O", 0.6344, 0.9761, 0.7576], ["O", 0.3655, 0.5839, 0.6656], ["O", 0.2957, 0.1201, 0.333], ["O", 0.7213, 0.3277, 0.2109], ["O", 0.3937, 0.6521, 0.5536], ["Si", 0.9705, 0.7126, 0.2641], ["Si", 0.8433, 0.9161, 0.8145], ["Si", 0.0016, 0.584, 0.5876], ["Si", 0.971, 0.9736, 0.2944], ["O", 0.5999, 0.9317, 0.317], ["O", 0.157, 0.6139, 0.425], ["O", 0.1015, 0.3618, 0.4298], ["Si", 0.995, 0.9888, 0.6226], ["O", 0.0039, 0.6683, 0.5408], ["O", 0.4738, 0.2875, 0.7532], ["O", 0.8096, 0.7086, 0.6869], ["O", 0.1739, 0.6076, 0.7078], ["Si", 0.6374, 0.022, 0.6143], ["Si", 0.6004, 0.412, 0.7797], ["O", 0.3457, 0.3452, 0.2881], ["Si", 0.2469, 0.6304, 0.543], ["Si", 0.8708, 0.4898, 0.3361], ["O", 0.2353, 0.1099, 0.5024], ["O", 0.8519, 0.902, 0.5963], ["O", 0.6465, 0.553, 0.7525], ["O", 0.9585, 0.6367, 0.6329], ["O", 0.377, 0.907, 0.2754], ["O", 0.1896, 0.916, 0.5614], ["O", 0.8598, 0.1708, 0.4859], ["O", 0.8807, 0.0856, 0.3983], ["O", 0.804, 0.3696, 0.2981], ["O", 0.9278, 0.0636, 0.7904], ["Si", 0.6701, 0.8839, 0.2793], ["Si", 0.1612, 0.5917, 0.3684], ["O", 0.6121, 0.1263, 0.271], ["Si", 0.6123, 0.4309, 0.3847], ["O", 0.8066, 0.8383, 0.424], ["Si", 0.3915, 0.2544, 0.7047], ["O", 0.3582, 0.4351, 0.4269], ["Si", 0.234, 0.2143, 0.3166], ["O", 0.6572, 0.9465, 0.4455], ["Si", 0.2263, 0.3924, 0.395], ["O", 0.7323, 0.2091, 0.4285], ["O", 0.6637, 0.9836, 0.6664], ["O", 0.8763, 0.2691, 0.7868], ["O", 0.8687, 0.6207, 0.2224], ["O", 0.7609, 0.1683, 0.5982], ["Si", 0.4871, 0.4859, 0.8634], ["O", 0.4464, 0.8064, 0.8176], ["Si", 0.9911, 0.2232, 0.7839], ["Si", 0.8674, 0.399, 0.769], ["O", 0.1904, 0.2617, 0.3639], ["Si", 0.0907, 0.4793, 0.4584], ["O", 0.0566, 0.2622, 0.7322], ["O", 0.1185, 0.7325, 0.2548], ["O", 0.1529, 0.6013, 0.5898], ["Si", 0.1821, 0.0132, 0.4561], ["O", 0.7228, 0.3785, 0.7839], ["O", 0.0993, 0.1221, 0.2853], ["Si", 0.3897, 0.6461, 0.8137], ["O", 0.561, 0.532, 0.9137], ["O", 0.356, 0.5972, 0.7594], ["O", 0.2946, 0.6501, 0.2556], ["O", 0.4722, 0.0464, 0.3543], ["O", 0.2554, 0.5603, 0.8451], ["O", 0.3719, 0.1635, 0.5825], ["O", 0.6266, 0.2976, 0.605], ["O", 0.7048, 0.9027, 0.8344], ["O", 0.583, 0.7626, 0.2477], ["Si", 0.5916, 0.8854, 0.7106], ["O", 0.5545, 0.3136, 0.2806], ["Si", 0.5955, 0.9395, 0.8129], ["O", 0.304, 0.0463, 0.4202], ["O", 0.327, 0.3871, 0.8732], ["Si", 0.7814, 0.0972, 0.4364], ["Si", 0.228, 0.0724, 0.5578], ["O", 0.9809, 0.8593, 0.2653], ["Si", 0.113, 0.2085, 0.6908], ["O", 0.9347, 0.4329, 0.47], ["Si", 0.3437, 0.4406, 0.6485], ["O", 0.031, 0.7238, 0.7174], ["O", 0.6213, 0.6744, 0.5796], ["O", 0.9578, 0.937, 0.3493], ["O", 0.7149, 0.278, 0.5212], ["O", 0.1718, 0.5045, 0.507], ["Si", 0.9584, 0.7409, 0.671], ["O", 0.629, 0.9098, 0.5782], ["O", 0.9888, 0.0817, 0.6644], ["O", 0.2592, 0.762, 0.5169], ["O", 0.4284, 0.8108, 0.7047], ["O", 0.9186, 0.896, 0.8591], ["Si", 0.7249, 0.7068, 0.7329], ["O", 0.8931, 0.4271, 0.583], ["O", 0.0052, 0.4917, 0.3537], ["Si", 0.496, 0.5282, 0.4551], ["Si", 0.7492, 0.2944, 0.5775], ["O", 0.1169, 0.8569, 0.4732], ["Si", 0.6854, 0.8243, 0.4579], ["O", 0.5459, 0.6871, 0.448], ["O", 0.8301, 0.9701, 0.2794], ["O", 0.3904, 0.4464, 0.5951], ["O", 0.5039, 0.6127, 0.832], ["O", 0.0382, 0.8892, 0.6481], ["O", 0.1069, 0.3009, 0.8222], ["Si", 0.93, 0.9739, 0.401], ["O", 0.7646, 0.4608, 0.3779], ["Si", 0.3303, 0.6493, 0.7097], ["O", 0.066, 0.0319, 0.4314], ["Si", 0.5101, 0.0053, 0.3051], ["O", 0.1862, 0.3284, 0.6528], ["O", 0.4372, 0.1693, 0.6715], ["O", 0.2273, 0.1739, 0.7109], ["Si", 0.5106, 0.4262, 0.2886], ["Si", 0.6747, 0.2871, 0.2644], ["O", 0.5006, 0.033, 0.6124], ["H", 0.7764, 0.6039, 0.2246], ["H", 0.5766, 0.6213, 0.246], ["H", 0.7903, 0.4214, 0.2066], ["H", 0.3902, 0.6812, 0.2508], ["H", 0.6576, 0.5886, 0.9147], ["H", 0.998, 0.8893, 0.854], ["H", 0.6605, 0.1518, 0.8327], ["H", 0.1311, 0.4215, 0.9356]]}, "definitions": "The barrier for holes is the channel's valence edge less the insulator's, and that for electrons is the insulator's conduction edge less the channel's. By our own rule, the glass's valence edge passes over one filled level for every 20 anions, which in oxides usually puts it 0.2 to 0.7 eV under the highest, and with nitrogen can put it further. Its conduction edge passes over up to as many empty levels that are spread over fewer than ten atoms.", "run_times": ["r²SCAN and HSE06 on the channel in our DFT code, 2 runs (3 to 12 atoms): 24 to 45 s each on 16 vCPUs (AMD EPYC, Intel Xeon).", "melt, quench and vibrations of the glass with PET-MAD, 6 runs (117 atoms): 2,438 to 2,602 s each on 4 vCPUs (AMD EPYC).", "r²SCAN relaxation of the glass in our DFT code, 6 runs (117 atoms): 114 to 294 s each on 16 vCPUs (AMD EPYC, Intel Xeon).", "levels of the glass in our DFT code, once with HSE06 and twice with dielectric-dependent PBE0, 6 runs (117 atoms): 205 to 374 s each on 16 vCPUs (AMD EPYC, Intel Xeon).", "melt and quench of the film with PET-MAD, 16 runs (150 atoms): 1,723 to 2,804 s each on 4 vCPUs (AMD EPYC).", "relaxation of the sheet on the film with PET-MAD and D3, 16 runs (186 atoms): 330 to 785 s each on 4 vCPUs (AMD EPYC).", "r²SCAN+rVV10 relaxation of the stack in our DFT code, 16 runs (186 atoms): 70 to 357 s each on 16 vCPUs (AMD EPYC, Intel Xeon)."]}